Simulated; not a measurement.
{"formula": "CeBr2Cl", "space_group": "P2_1/m", "property": "effective masses", "method": {"name": "r²SCAN+U without spin–orbit coupling or phonons, as the bare bands' conductivity masses, averaged over each edge's carriers at 300 K", "program": "The DFT code and BoltzTraP2 26.3.1"}, "notes": ["A carrier's mass is the harmonic mean over directions.", "The distance to the next band is the least at one k-point, among the states within 0.1 eV of the edge.", "A density-of-states mass is that of one band with both spins which would hold as many carriers.", "The moments are held in their order, which a real crystal may have lost at 300 K. Another order, even of nearly the same energy, can halve or double a heavy mass.", "Values are capped at 50 mₑ. A heavier mass is only rough, and the interpolation's noise can make it far too light.", "These masses can depend strongly on the U, and with the same U two codes differed by a quarter in one of our tests. Real carriers in such a crystal may hop as small polarons, which are left out.", "Coordinates of k are in the reciprocal axes of the conventional cell.", "The remaining notes are on the crystal's structure and ground state.", "In our tests on UO₂, CeO₂ and CeF₃, the gap in r²SCAN+U was about 1 to 3 eV too narrow (against the measured gaps in Chen and Kaltsoyannis, J. Phys. Chem. C 126, 11426, 2022; Lukens et al., Chemical Science, 2023; and Itoh et al., Journal of Luminescence, 2009).", "r²SCAN+U can choose the wrong magnetic order, or give one to a crystal that really has none."], "caution": "Some of these results are doubtful; see the notes after them.", "structure": {"cell": {"a": 7.665, "b": 4.393, "c": 7.854, "beta": 116.83}, "sites": [["Ce", "2e", 0.1632, 0.25, 0.3329], ["Br", "2e", 0.1216, 0.25, 0.9094], ["Br", "2e", 0.5757, 0.25, 0.7039], ["Cl", "2e", 0.8186, 0.25, 0.4144]], "relaxed_in": "r²SCAN+U (U = 1 eV on Ce)", "starting_structure": "a calculated one from the Open Quantum Materials Database"}, "values": {"electron_mass_mₑ": "over 50", "electron_masses_by_direction_mₑ": {"along b": 29, "at 3° from a": "over 50", "at 3° from the normal to the ab plane": "over 50"}, "electron_density_of_states_mass_mₑ": 33, "effective_density_of_conduction_states_at_300_K_per_cm3": 4.7e+21, "conduction_bottom_at": "zone-boundary point k = (0, 0.5, 0.5)", "distance_to_the_next_conduction_band_of_its_spin_eV": 0.0, "distance_to_the_conduction_bottom_of_the_other_spin_eV": 0.89, "hole_mass_mₑ": 33, "hole_masses_by_direction_mₑ": {"along b": 12, "at 2° from [101]": "over 50", "at 4° from [10−1]": "over 50"}, "hole_density_of_states_mass_mₑ": 18, "effective_density_of_valence_states_at_300_K_per_cm3": 1.9e+21, "valence_top_at": "zone-boundary point k = (0.5, 0, 0)", "distance_to_the_next_valence_band_of_its_spin_eV": 0.0, "distance_to_the_valence_top_of_the_other_spin_eV": 0.69}, "ground_state": {"method": "r²SCAN+U", "program": "dft", "energy_above_hull_meV_per_atom": 0, "magnetic_order": "ferromagnetic", "kind_of_order_is_decided_in_this_method": false}, "notes_on_the_results": {"notes": ["Electrons, whose edge lies at the zone-boundary point k = (0, 0.5, 0.5): 29.2 mₑ along b, 560 at 3° from a and 870 at 3° from the normal to the ab plane, with a harmonic mean of 81. Their density-of-states mass, that of one band with both spins which would hold as many carriers as all their valleys do, is 32.8 mₑ. Two bands of one spin meet at the edge, to within 5 meV. The other spin's edge lies about 0.89 eV higher.", "Holes, whose edge lies at the zone-boundary point k = (0.5, 0, 0): 11.5 mₑ along b, 500 at 2° from [101] and 1200 at 4° from [10−1], with a harmonic mean of 33.3. Their density-of-states mass, that of one band with both spins which would hold as many carriers as all their valleys do, is 18.1 mₑ. At the edge's own wavevector, the next band of its spin lies 0.01 eV lower. Among the states within 0.1 eV of the edge, that vertical distance falls to zero. The other spin's edge lies about 0.69 eV lower.", "HSE06 puts the conduction bottom at Γ, so the electrons' masses may differ from these.", "HSE06 puts the valence top at Γ, so the holes' masses may differ from these.", "The gap of these bands, 1.94 eV, is well under HSE06's, 4.45, so their edges may be other states than the real ones, or have other shapes.", "The conduction band may be cerium's 4f, which r²SCAN misplaces.", "The remaining notes are on the crystal's structure and ground state.", "The magnetic order is undecided, since the lowest states are too close to rank with confidence.", "The gap depends on the order: in r²SCAN+U and on the same k-points, another state, with opposed spins and no net moment, has a gap that is 0.08 eV wider."], "on_the_method": {"known_error": "We have no test on magnets or on bands as narrow as its electrons' and holes', whose masses depend strongly on the functional and the U, and whose real carriers often hop as small polarons."}}, "run_times": {"this_property": ["r²SCAN+U single point with band energies, 5 runs (8 atoms, 180 k-points, spin-polarised): from 58 s to 3.0 min (both of those: bands at 72 k-points) on 16 vCPUs (Intel Xeon), summing to 9.7 min.", "BoltzTraP2, band interpolation and Boltzmann transport (8 atoms, 8 bands, 104 irreducible k-points): 4 s on 4 vCPUs (AMD EPYC).", "Together these used 2.6 vCPU-hours."]}}